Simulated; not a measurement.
{"formula": "LaIr2In7", "space_group": "I4/mmm", "property": "orbital make-up of the electronic states", "method": {"name": "r²SCAN, with Löwdin's projections of the states", "program": "our DFT code", "known_error": "In our tests on 61 crystals, our DFT code and VASP agreed within 0.05 eV on a centre and 1 point on a share nine times in ten, but another choice of orbitals often changes a share by 10 to 60% of itself, and typically moves a centre by 0.1 eV, or by 0.3 for an early metal's d and 0.7 for a metal's p."}, "notes": ["Our DFT code projects the states on free atoms' orbitals, made orthogonal by Löwdin's method, and our own script averages over energy, so counts and shares are approximate.", "A shell's centre is the mean energy of the middle 80% of its filled states, over all its element's atoms, and its marks are the means around their 10% and 90% points. Its count includes its share of the bonds, so a formally empty shell has one too.", "Energies are from the Fermi level, and states are counted down to −12 eV, or −17 for La 5d, In 5s and In 5p. A shell may have gaps between its marks, so its centre is a mean and needn't be a level. Weight in a distant band can pull a mark far out, and the centre too.", "Densities of states are of both spins, and are converged to about 5%, except beside narrow peaks and in dips. Those at the Fermi level are averaged over about 0.1 eV, so beside a steep edge they take in its tail.", "The rest of the states lies in shells that aren't named, such as most elements' outer s, or in no orbital, as between the atoms. Most metals' empty p shells aren't projected on, so their neighbours' counts and shares take in part of that weight.", "The d shell of La is wide enough to take in part of the neighbours' states, so its weight in the filled states and at the Fermi level can be too high.", "The f shell of La is empty in the free atom, so its count is mixed in from other states, and its weight in the filled states and at the Fermi level depends much on the projection.", "These states are calculated without spin–orbit coupling, which would split In 5p and Ir 5d."], "values": {"filled_shells": {"La 5d": {"electrons_per_atom": 2.5, "centre_eV": -2.2, "lower_mark_eV": -5.9, "upper_mark_eV": -0.4}, "La 4f": {"electrons_per_atom": 0.1, "centre_eV": -1.23, "lower_mark_eV": -3.9, "upper_mark_eV": -0.1}, "Ir 5d": {"electrons_per_atom": 8.2, "centre_eV": -2.3, "lower_mark_eV": -4.1, "upper_mark_eV": -0.9}, "In 5s": {"electrons_per_atom": 1.1, "centre_eV": -5.53, "lower_mark_eV": -8.2, "upper_mark_eV": -2.2}, "In 5p": {"electrons_per_atom": 1.9, "centre_eV": -3.06, "lower_mark_eV": -7.0, "upper_mark_eV": -0.5}}, "states_at_the_fermi_level_per_eV_per_atom": 0.52, "mean_states_per_eV_per_atom_in_ranges_from_the_fermi_level": {"−1.5 to 0 eV": 0.6, "−0.3 to 0 eV": 0.51, "0 to 0.3 eV": 0.44, "0 to 1.5 eV": 0.39}, "shares_at_the_fermi_level_percent": {"In 5p": 48, "Ir 5d": 26, "La 5d": 12, "In 5s": 7, "La 4f": 2, "the rest": 5}, "states_at_the_fermi_level_per_eV_per_atom_of_its_element": {"La 5d": 0.64, "La 4f": 0.098, "Ir 5d": 0.66, "In 5s": 0.052, "In 5p": 0.36}}, "structure": {"cell": {"a": 4.626, "c": 21.972}, "sites": [["La", "2a", 0, 0, 0], ["Ir", "4e", 0, 0, 0.1749], ["In", "2b", 0, 0, 0.5], ["In", "4d", 0, 0.5, 0.25], ["In", "8g", 0, 0.5, 0.1112]], "relaxed_in": "r²SCAN", "starting_structure": "a calculated one, made by putting other elements into a structure from the Materials Project or the Crystallography Open Database and relaxing it with the learned potential PET-OMat"}, "ground_state": {"method": "r²SCAN", "program": "our DFT code", "energy_above_hull_meV_per_atom": 30, "magnetic_order": "none"}, "notes_on_the_results": {"notes": ["Within 1.5 eV of the Fermi level the density of states, per eV and atom and averaged over about 0.1 eV, is highest (0.72) at −0.75 eV. Within 1.5 eV of the Fermi level it is lowest (0.27) at +0.60 eV."]}, "run_times": {"this_property": ["Our DFT code, r²SCAN single point with density of states (10 atoms, 8×8×8 k-mesh, 15×15×15 k-mesh for the density of states): 38 s on 16 vCPUs (AMD EPYC)."]}}